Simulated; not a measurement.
{"formula": "BaNiO3", "space_group": "P6_3/mmc", "property": "quasiparticle band gap", "method": {"name": "G₀W₀ from r²SCAN, without phonons or spin–orbit coupling, but for the values that name the coupling", "program": "dft", "known_error": "In our tests on nine compounds of Fe, Co, Ni, Ru or Pt without moments, whose gaps are under 3 eV, G₀W₀ from r²SCAN missed the measured gap by 0.25 eV on average, and was usually too wide."}, "notes": ["If the gap lies between d levels of Ni, it is among the least sure in GW, and can change by over 0.5 eV with the functional that GW starts from.", "For the gap with spin–orbit coupling, each band edge is moved as the coupling moves it in r²SCAN.", "Excitons absorb light below this gap: by some tens of meV in a covalent semiconductor, by up to several tenths of an eV in an oxide, and by 1 to 4 eV where molecular ions or separate groups, such as NO₂⁻ or VO₄³⁻, hold them.", "The DFT code gives the quasiparticle levels, and our own scripts extrapolate them in plane waves and k-points and interpolate them onto a denser mesh of k-points.", "Coordinates of k are in the reciprocal axes of the conventional cell."], "structure": {"cell": {"a": 5.65, "c": 4.779}, "sites": [["Ba", "2c", "1/3", "2/3", 0.25], ["Ni", "2a", 0, 0, 0], ["O", "6h", 0.8532, 0.7064, 0.25]], "relaxed_in": "r²SCAN+U (U = 2.4 eV on Ni)", "starting_structure": "a measured one from the Crystallography Open Database"}, "values": {"band_gap_eV": 2.89, "gap_type": "indirect", "valence_top_at": "Γ", "conduction_bottom_at": "near k = (0.5, 0, 0.39)", "least_direct_gap_eV": 2.97, "least_direct_gap_at": "Γ", "numerical_error_eV": 0.07, "quasiparticle_weight_at_valence_top": 0.69, "quasiparticle_weight_at_conduction_bottom": 0.7, "gap_between_the_same_states_in_r²SCAN_eV": 1.66, "gap_between_the_same_states_with_bare_exchange_eV": 13.5, "band_gap_with_spin_orbit_eV": 2.87, "gap_type_with_spin_orbit": "indirect, but nearly direct", "least_direct_gap_with_spin_orbit_eV": 2.94}, "ground_state": {"method": "r²SCAN+U", "program": "dft", "energy_above_hull_meV_per_atom": 0, "band_gap_eV": 1.95, "magnetic_order": "none"}, "notes_on_the_results": {"notes": ["G₀W₀ starts from r²SCAN without the U, whose gap on this structure is 1.66 eV.", "On 80 k-points, with the screening and the empty bands cut off at 100 eV, G₀W₀'s gap is an unconverged 3.03 eV. Extrapolating the mesh, from 48 and 80 points, changes that by −0.02 eV. Extrapolating the basis, by runs with harder PAW files and cutoffs of up to 260 eV on a coarser mesh, and by a remainder that is fitted to higher cutoffs in small cells, changes it by −0.11 eV. The numerical error is about ±0.07 eV, mostly from the basis.", " That shortfall comes from our incomplete basis and not from GW, since with the DFT code's basis correction, which these runs lack, it gives 1.0 eV. From HSE06 it gives 1.4 eV without that correction and 1.9 with it."]}, "run_times": {"this_property": ["G₀W₀@r²SCAN quasiparticle energies with their ground state, 6 runs (10 atoms): from 11 s (2×2×2 k-mesh, 346 bands, 100 eV screening cutoff) to 60 s (2×2×2 k-mesh, 1,304 bands, 260 eV screening cutoff) on 4 vCPUs (AMD EPYC), summing to 3.0 min.", "r²SCAN+U single point with band energies, 2 runs (10 atoms, 392 k-points): 13 s (bands at 2 k-points) and 16 s (bands at 16 k-points) on 4 vCPUs (AMD EPYC).", "r²SCAN single point, 2 runs (10 atoms): 5 s (80 k-points) and 9 s (392 k-points) on 4 vCPUs (AMD EPYC).", "r²SCAN single point with band energies, 3 runs (10 atoms, 80 k-points): from 6 s (bands at 12 k-points) to 12 s (bands at 69 k-points) on 4 vCPUs (AMD EPYC), summing to 25 s.", "r²SCAN+SOC single point with band energies (10 atoms, 80 k-points, with a search for the band edges over many further k-points): 9 s on 16 vCPUs (AMD EPYC).", "Together these used 19 vCPU-minutes."]}}